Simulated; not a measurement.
{"formula": "Y4SnAsSe2", "space_group": "P2/m", "property": "relaxed structure and formation energy", "method": {"name": "r²SCAN+rVV10", "program": "dft"}, "notes": ["A learned potential took the relaxation's first steps, and DFT finished it. No distortion of lower symmetry was looked for, except any that an order of spins or orbitals brings, so the crystal may be unstable against one.", "The values with spin–orbit coupling rest on a further run, with no atom moved. All the others leave it out.", "The hull is built from a list of measured and predicted phases of these elements, in the same method. Most of those were relaxed by a learned potential and then loosely by DFT, which in a few left the potential's cell as it was.", "In our tests the cohesive energies of 22 transition metals missed by 0.4 eV per atom on average, and a compound carries its elements' errors in proportion.", "The states at the Fermi level are averaged over about 0.1 eV.", "A label such as Y1 counts that element's sites, in the structure's order.", "Our list of phases has no other structure of this formula, so none was compared."], "values": {"formation_energy_eV_per_atom": -1.733, "energy_above_hull_meV_per_atom": 24, "cohesive_energy_eV_per_atom": 5.4, "band_gap_eV": 0.0, "states_at_fermi_level_per_eV_per_atom": 0.24, "unenhanced_sommerfeld_coefficient_mJ_per_K2_per_mol_of_atoms": 0.57, "density_g_per_cm3": 5.74, "volume_Å3_per_atom": 25.57, "magnetic_order": "none", "formation_energy_with_spin_orbit_eV_per_atom": -1.734, "band_gap_with_spin_orbit_eV": 0.0, "states_at_fermi_level_with_spin_orbit_per_eV_per_atom": 0.24, "dimensions_of_bonding": 3, "is_polar": false, "nearest_neighbours_Å": {"Y–As": 2.9, "Y–Se": 2.93, "Y–Sn": 2.95}, "neighbours": {"Y1": "2 As at 2.90 Å, 3 Se (1 at 2.94 and 2 at 2.99 Å) and 1 Sn at 2.95 Å", "Y2": "1 As at 2.90 Å, 3 Se (2 at 2.93 and 1 at 2.99 Å) and 2 Sn at 2.96 Å [YAsSe₃, with angles of 90, 91 and 179°]", "Sn": "6 Y (2 at 2.95 and 4 at 2.96 Å) [octahedron]", "As": "6 Y at 2.90 Å", "Se1": "6 Y at 2.99 Å", "Se2": "6 Y (4 at 2.93 and 2 at 2.94 Å)"}, "lowest_mixture_of_other_formulas": [{"formula": "Y3SnSe2", "space_group": "C2/c", "share_of_atoms": 0.542, "formation_energy_eV_per_atom": -1.709, "structure_is_from": "Alexandria"}, {"formula": "Y3As2Se", "space_group": "Immm", "share_of_atoms": 0.375, "formation_energy_eV_per_atom": -1.972, "structure_is_from": "OQMD"}, {"formula": "Y5Sn3Se", "space_group": "P6_3/mcm", "share_of_atoms": 0.062, "formation_energy_eV_per_atom": -1.234, "structure_is_by_analogy": true}, {"formula": "YSn2", "space_group": "Cmcm", "share_of_atoms": 0.021, "formation_energy_eV_per_atom": -0.69, "structure_is_from": "the Materials Project"}], "energy_above_that_mixture_meV_per_atom": 24}, "structure": {"cell": {"a": 7.206, "b": 4.16, "c": 7.237, "beta": 109.47}, "sites": [["Y", "2m", 0.2422, 0, 0.7415], ["Y", "2n", 0.2489, 0.5, 0.2563], ["Sn", "1a", 0, 0, 0], ["As", "1f", 0, 0.5, 0.5], ["Se", "1e", 0.5, 0.5, 0], ["Se", "1g", 0.5, 0, 0.5]], "relaxed_in": "r²SCAN+rVV10", "before_relaxation": {"source": "a calculated one from the Alexandria database", "space_group": "P2/m", "cell": {"a": 7.247, "b": 4.187, "c": 7.276, "beta": 109.44}, "sites": [["Y", "2m", 0.2424, 0, 0.7411], ["Y", "2n", 0.2499, 0.5, 0.257], ["Sn", "1a", 0, 0, 0], ["As", "1f", 0, 0.5, 0.5], ["Se", "1e", 0.5, 0.5, 0], ["Se", "1g", 0.5, 0, 0.5]]}}, "notes_on_the_results": {"notes": ["Through its 2 As and 3 Se, Y1 shares edges with 8 Y, and corners with 9 Y (Y–As/Se–Y 90 to 180°). Through its 1 As and 3 Se, Y2 shares edges with 5 Y, and corners with 10 Y (Y–As/Se–Y 90 to 180°). That count leaves out Sn.", "The formation energy is relative to hcp Y (ferromagnetic in r²SCAN+rVV10, unlike the real metal; the moments lower that metal by about 40 meV per Y atom), grey Sn, grey As and trigonal Se.", "No lower state came from starting with parallel spins."], "on_the_method": {"known_error": "On compounds with a large volume per atom in our tests, it missed measured formation enthalpies by 0.06 eV per atom and volumes by 1.7% on average. Its competing phases and elements may have used any of our builds. Put on one zero, their energies agreed within 0.13 meV per atom in nine of ten, but about one magnetic run in fifty ended in another state."}}, "run_times": {"relaxation_and_ground_state": ["The learned potential PET-MAD, first guess at the structure, which DFT may not use (8 atoms): 13 s on 4 vCPUs (AMD EPYC).", "r²SCAN+rVV10 single point, 2 runs (8 atoms): 8 s (144 k-points, light settings) and 19 s (48 k-points, spin-polarised) on 4 vCPUs (AMD EPYC).", "r²SCAN+rVV10 single point, 3 runs (8 atoms): from 8 s (144 k-points, spin-polarised, light settings) to 12 s (420 k-points) on 16 vCPUs (AMD EPYC), summing to 29 s.", "r²SCAN+rVV10 relaxation (8 atoms, 200 k-points, 5 steps): 12 s on 16 vCPUs (AMD EPYC).", "r²SCAN+rVV10 single point with band energies (8 atoms, 240 k-points, bands at 324 k-points): 16 s on 16 vCPUs (AMD EPYC).", "r²SCAN+rVV10 single point with density of states (8 atoms, 96 k-points, 768-point k-mesh for the density of states): 9 s on 16 vCPUs (Intel Xeon).", "r²SCAN+rVV10+SOC single point with density of states (8 atoms, 96 k-points, 768-point k-mesh for the density of states): 35 s on 16 vCPUs (AMD EPYC).", "Together these used 30 vCPU-minutes."]}}